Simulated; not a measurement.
{"formula": "Al1.5Rh0.5O3", "space_group": "R-3c", "property": "random alloy", "of": {"alloy": "(Al1-xRhx)2O3", "x": 0.25}, "method": {"name": "r²SCAN on a special quasirandom cell of 120 atoms, at 0 K and without the entropy of mixing; the gap is HSE06's without spin–orbit coupling, self-consistent on one k-point, plus what a dense mesh adds in the end members, and with degenerate band edges averaged", "program": "The DFT code, and icet 4.0 for the arrangement", "known_error": "In our tests on 13 compounds of Ru, Rh or Os without moments, to which it gave under 2.3 eV, HSE06's gap was always wider than the measured one, by 0.35 eV on average."}, "notes": ["The distances are means over each shared site's 6 nearest atoms.", "The formation energy is relative to fcc Al, fcc Rh and O₂ molecules.", "Coordinates of k are in the reciprocal axes of the conventional cell."], "caution": "Some of these results are doubtful; see the notes after them.", "structure": {"cell": {"a": 4.864, "c": 13.258}, "sites": [[{"Al": 0.75, "Rh": 0.25}, "12c", 0, 0, 0.1495], ["O", "18e", 0.3064, 0, 0.25]], "relaxed_in": "r²SCAN", "starting_structure": "one between the relaxed Al2O3 and Rh2O3, both begun in the structure of Al2O3, which is a measured one from the Crystallography Open Database"}, "values": {"band_gap_eV": 3.79, "band_gap_with_spin_orbit_eV": 3.78, "gap_type": null, "bowing_at_this_x_eV": null, "end_members_gaps_in_this_structure_eV": {"Al2O3": 8.1, "Rh2O3": 2.53}, "mixing_energy_meV_per_atom": 42.3, "interaction_parameter_eV_per_shared_site": 0.564, "formation_energy_eV_per_atom": -2.66, "density_g_per_cm3": 5.13, "volume_Å3_per_atom": 9.05, "volume_above_vegards_law_percent": 0.7, "mean_nearest_neighbour_distances_Å": {"Al–O": 1.93, "Rh–O": 2.03}}, "ground_state": {"method": "r²SCAN", "program": "dft", "energy_above_hull_meV_per_atom": 54}, "notes_on_the_results": {"notes": ["The valence top has only 7% of its weight near k = (0, 0.22, 0.27) and the conduction bottom has only 11% of its weight at Γ, unlike an end member's, so the gap counts as neither direct nor indirect. It may be narrower in a larger cell.", "The bowing has no value, since a band edge is unlike the end members'. Taken as they stand, the gaps would give 16.39 eV.", "That figure is of the gap from near k = (0, 0.22, 0.27) to Γ, which is 8.20 eV in Al2O3 and 2.86 in Rh2O3.", "Among measured and predicted phases the hull is of Al2O3 (R-3c) and AlRhO3 (P6_3/mmc), and lies 12 meV per atom below the end members in this structure, from which the mixing energy is taken.", "The structure is the supercell's average, in Al2O3's symmetry, and the atoms lie up to 0.17 Å from its sites. A learned potential took the relaxation's first steps, and DFT finished it."]}, "run_times": {"this_property": ["r²SCAN single point, 3 runs (10 atoms): from 3 s (100 k-points, spin-polarised) to 6 s (448 k-points) on 4 vCPUs, summing to 14 s.", "r²SCAN relaxation (10 atoms, 100 k-points, 5 steps): 5 s on 4 vCPUs (Intel Xeon 6975P-C).", "r²SCAN single point with band energies, 2 runs (10 atoms, 100 k-points): 2 s (bands at 3 k-points) and 6 s (bands at 101 k-points) on 4 vCPUs (Intel Xeon 6975P-C).", "The learned potential PET-MAD, first guess at the structure, which DFT may not use (10 atoms): 11 s on 4 vCPUs (AMD EPYC).", "r²SCAN single point, 4 runs (10 atoms): from 4 s (432 k-points) to 6 s (8×8×8 k-mesh) on 4 vCPUs (AMD EPYC), summing to 20 s.", "r²SCAN relaxation (10 atoms, 6×6×6 k-mesh, 6 steps): 8 s on 4 vCPUs (AMD EPYC).", "r²SCAN relaxation (120 atoms, 2×2×2 k-mesh, 4 steps): 33 s on 16 vCPUs (Intel Xeon).", "r²SCAN single point with band energies, 5 runs (10 atoms): from 3 s (12 k-points, bands at 3 k-points) to 9 s (6×6×6 k-mesh, bands at 162 k-points) on 4 vCPUs (AMD EPYC), summing to 24 s.", "r²SCAN single point with band energies (120 atoms, 1 k-point, bands at 4 k-points): 50 s on 16 vCPUs (Intel Xeon).", "The learned potential PET-MAD, relaxations of the shaken end members, with the choice of their supercell (120 atoms): 43 s on 4 vCPUs (Intel Xeon).", "HSE06 single point with band energies, 4 runs (10 atoms, bands at 3 k-points): from 5 s (4×4×4 k-mesh) to 13 s (12 k-points) on 16 vCPUs, summing to 35 s.", "icet and the learned potential PET-MAD, search for a special quasirandom structure, and its relaxation to start DFT from (120 atoms): 50 s on 4 vCPUs (Intel Xeon).", "r²SCAN+SOC single point with band energies, 2 runs (10 atoms, 12 k-points, bands at 3 k-points): 4 to 5 s each on 4 vCPUs (AMD EPYC).", "HSE06 single point with unfolded bands (120 atoms, 1 k-point, bands at 2 k-points): 8.0 min on 16 vCPUs (Intel Xeon).", "Together these used 2.9 vCPU-hours.", "Its runs, timed or not, include those on its pure end members."]}}